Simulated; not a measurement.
{"formula": "NaPb2IO6", "space_group": "P2_1/c", "property": "Bader charges", "method": {"name": "r²SCAN, with Bader's analysis of the density", "program": "our DFT code", "known_error": "In our tests on over 100 crystals, our DFT code's and VASP's mean charges of an element differed by 0.01 e in the median, and by about 0.3 e at most, in perchlorates, where our DFT code's match a calculation with all the electrons."}, "notes": ["A Bader charge is not an oxidation state: in a salt it's usually smaller, and in an alloy it also counts how the atoms share the space.", "Our own script averages the atoms' charges, and gives any maximum of the density on a bond between two like atoms of a non-metal or metalloid to those atoms.", "The values leave out spin–orbit coupling.", "The remaining notes are on the crystal's structure and ground state.", "The gap in r²SCAN is typically 20 to 30% too narrow, by our tests.", "With spin–orbit coupling a gap in r²SCAN is usually too narrow, so it needn't be nearer the real one than the gap without."], "structure": {"cell": {"a": 6.023, "b": 5.687, "c": 10.15, "beta": 125.73}, "sites": [["Na", "2a", 0, 0, 0], ["Pb", "4e", 0.2652, 0.0142, 0.7589], ["I", "2d", 0.5, 0, 0.5], ["O", "4e", 0.2077, 0.0363, 0.2796], ["O", "4e", 0.3233, 0.2057, 0.5577], ["O", "4e", 0.3306, 0.7373, 0.5204]], "relaxed_in": "r²SCAN", "starting_structure": "a calculated one from the Materials Project"}, "values": {"mean_charges_e": {"Na": 0.89, "Pb": 1.45, "I": 3.62, "O": -1.23}, "mean_basin_volumes_Å3": {"Na": 7.7, "Pb": 21.2, "I": 8.3, "O": 13.8}}, "ground_state": {"method": "r²SCAN", "program": "our DFT code", "energy_above_hull_meV_per_atom": 0, "magnetic_order": "none"}, "run_times": {"this_property": ["Our DFT code, r²SCAN single point with Bader charges (20 atoms, 144 k-points): 11 s on 16 vCPUs (AMD EPYC)."]}}